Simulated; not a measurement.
{"formula": "Cs5NpS6", "space_group": "C2/m", "property": "refractive index and optical absorption", "method": {"name": "r²SCAN with spin–orbit coupling, by independent particles, with the shift that would give HSE06's gap without the coupling, and without excitons, local fields or phonons", "program": "dft", "known_error": "In our tests it missed 15 measured gaps of compounds of Tl, Pb or Bi by 0.4 eV on average, mostly too low, and eight refractive indices were 4% too high."}, "notes": ["Each transition is smeared by 0.1 eV, which limits how well an onset is placed.", "The remaining notes are on the crystal's structure and ground state.", "With spin–orbit coupling a gap in r²SCAN+rVV10 is usually too narrow, so it needn't be nearer the real one than the gap without."], "caution": "Some of these results are doubtful; see the notes after them.", "values": {"refractive_index_at_long_wavelengths": 2.16, "electronic_permittivity": 4.65, "refractive_index_at_589_nm": 2.21, "refractive_index_at_589_nm_by_polarisation": {"at 30° from c": 2.18, "along b": 2.21, "at 50° from a": 2.23}, "birefringence_at_long_wavelengths": 0.023, "birefringence_at_589_nm": 0.046, "abbe_number": null, "onset_of_direct_absorption_at_1_per_μm_eV": 1.74, "onset_above_band_gap_eV": 0.04, "onset_of_direct_absorption_at_10_per_μm_eV": 2.4, "direct_absorption_at_589_nm_per_μm": 1.3, "efficiency_of_an_ideal_solar_cell_0.5_μm_thick_by_direct_absorption_percent": 24.8}, "structure": {"cell": {"a": 8.311, "b": 13.914, "c": 7.864, "beta": 110.07}, "sites": [["Cs", "2a", 0, 0, 0], ["Cs", "4g", 0, 0.3171, 0], ["Cs", "4h", 0, 0.1617, 0.5], ["Np", "2d", 0, 0.5, 0.5], ["S", "4i", 0.3245, 0, 0.7029], ["S", "8j", 0.1903, 0.3724, 0.6937]], "relaxed_in": "r²SCAN+rVV10", "starting_structure": "a calculated one from the Alexandria database"}, "ground_state": {"method": "r²SCAN+rVV10", "program": "dft", "energy_above_hull_meV_per_atom": 108, "magnetic_order": "none"}, "notes_on_the_results": {"notes": ["Every transition is moved up by 1.25 eV, which without the coupling would make the least direct gap 1.87 eV, as in HSE06. The coupling narrows r²SCAN's least direct gap by 0.13 eV, to 0.49 eV, which the shift makes 1.74 eV. It narrows r²SCAN's band gap by 0.16 eV, and the same change turns the 1.86 eV in HSE06 into 1.70 eV.", "The absorption at 589 nm is rough: near that height above the edge, a sum on this k-mesh without the coupling can give over three times the converged absorption. The absorption that is given below without the coupling is the converged one.", "Up to 9 eV, the mean ε₂, smoothed by 0.1 eV, has 6 peaks, of which the lowest in energy and the most prominent are 1.7 at 1.8 eV, 3.7 at 2.6 eV, 4.6 at 4.7 eV and 6.7 at 5.6 eV.", "Light of 589 nm lies above the direct gap, so the index there is the real part of a complex one, which we haven't tested and which can change fast with the wavelength. The mean index rises by 0.2476 from 656 to 486 nm, for an Abbe number of 4.9, which doesn't count, since the crystal absorbs at or near those wavelengths.", "Sunlight (AM1.5G) offers 22.5 mA/cm² above the band gap of 1.70 eV, of which a film 500 nm thick on a mirror, with no reflection at its front, absorbs 19.4. With only the radiative loss of a perfect absorber with that gap, a film's efficiency would be 24.8%. That is as uncertain as the absorption near the edge.", "Without the coupling, by the same functional and shift, absorption would reach 1 per μm at 2.21 eV, which is 0.35 eV above its band gap of 1.86 eV; at 589 nm the absorption would be 0.12 per μm and the index 2.59; a film's efficiency would be 16.0%.", "With an empty 5f shell, the real absorption can begin far under HSE06's gap. UO₃'s begins about 1 eV under it (Wei et al., Chem. Sci. 16, 6744, 2025), and uranyl salts absorb from 2.5 eV (Skrodzki et al., Sci. Rep. 8, 11629, 2018), though our HSE06 gives UO₂F₂ a gap of 5.0 eV. The shift exceeds the unshifted direct gap with the coupling, so the strength of the absorption near the edge is uncertain. r²SCAN misplaces the f levels of Np, so the transitions from or to them are unreliable.", "HSE06's own gap with the coupling is 1.49 eV, where this spectrum takes 1.70.", "The remaining notes are on the crystal's structure and ground state.", "At its size, the gap in r²SCAN+rVV10 is typically 20 to 40% too narrow, by our tests, and can be under half the real one."]}, "run_times": {"this_property": ["r²SCAN single point, 2 runs (12 atoms): 29 s (3×3×3 k-mesh) and 44 s (96 k-points) on 4 vCPUs (Intel Xeon).", "r²SCAN single point with band energies, 2 runs (12 atoms, 4×4×4 k-mesh): 6 s (bands at 36 k-points) and 9 s (bands at 106 k-points) on 16 vCPUs (AMD EPYC).", "HSE06 single point with band energies (12 atoms, 36 k-points, bands at 4 k-points): 1.9 min on 32 vCPUs (Intel Xeon).", "r²SCAN+SOC single point with band energies (12 atoms, 36 k-points, with a search for the band edges over many further k-points): 8.6 min on 16 vCPUs (Intel Xeon).", "r²SCAN+SOC ground state and band symmetries (12 atoms, 4×4×4 k-mesh): 3.3 min on 16 vCPUs (Intel Xeon).", "r²SCAN+SOC single point with independent-particle optics (12 atoms, 100 k-points, 800-point k-mesh for the optics, 170 empty bands): 38 min on 32 vCPUs (Intel Xeon).", "r²SCAN single point with independent-particle optics (12 atoms, 100 k-points, 800-point k-mesh for the optics, 85 empty bands): 88 s on 16 vCPUs (AMD EPYC).", "r²SCAN single point with independent-particle optics (12 atoms, 100 k-points, 85 empty bands, k·p interpolation between the k-points): 31 min on 4 vCPUs (Intel Xeon).", "Together these used 27 vCPU-hours."]}}